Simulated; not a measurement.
{"fragment": "Co(cyclo[CCHCHCHCH])", "formula": "CoC5H4", "face": "CoSi₂(110)", "about": "Part of a network of reactions for the thermal atomic layer deposition of CoSi2 on itself. The slab was cut from the crystal at rev-vdW-DF2's lattice (a = 5.349 Å), and is 7.6 Å thick, with its lowest 60% of atoms held and Co and Si outermost. In rev-vdW-DF2 its surface energy is 16% above that of the lowest face that was tried, (111), at chemical potentials midway between those of the film's equilibria with its two neighbouring solids. In rev-vdW-DF2's tests of this slab with Cl, CO and an adatom, a finer k-mesh than the energies' moved an energy of adsorption by up to 0.03 eV (1.8%), a wider cell (where the site was the same) by 0.02 eV (1.3%), and more held layers by 0.03 eV (1.8%), where the percentages are of those energies' mean size.", "method": "Plane-wave PAW DFT. rev-vdW-DF2 made the structures and vibrations, from starts that learned potentials proposed, and r²SCAN+rVV10, optB88-vdW and RPBE are single points on those structures. optB88-vdW is close kin to rev-vdW-DF2, so their agreement shows little, and RPBE has no dispersion, so it binds large fragments too weakly. A star marks what is adsorbed. Each fragment is alone in its cell on a clean face, where a film that grows is crowded and rough. Energies are electronic, with no zero-point energy unless they say so. The slab is Co30Si60, with its lowest 54 atoms held, in a cell of 1.21 nm² by 25 Å, with a dipole correction. Its k-mesh is 2×2 shifted for structures and 3×3 shifted for energies, which are extrapolated from a Gaussian smearing of 0.2 eV. Each energy had a search for lower electronic states. rev-vdW-DF2's also tested for a magnet, and the other methods have spin only where it found one. Free molecules and solids were relaxed in rev-vdW-DF2 too, in cells and meshes of their own, and each method has one cutoff for them and the slab. Atoms count as bonded within 1.22 times the sum of their covalent radii plus 0.1 Å, and hollows of different stacking aren't told apart. Wavenumbers are with the slab held still, so by the reduced mass the stretch of a bond to one of its atoms is too low, by up to about half where that atom is much the lighter.", "search": "The learned potential PET-MAD relaxed 112 starts, which were made by docking it at random sites. It then tried 96 changes to the lowest. Another learned potential relaxed 144 more starts. DFT relaxed 4 of the proposed structures.", "known_errors": ["Against 9 binding energies of H, O and small molecules on Ru, Rh and Ir, derived from measurements, the mean absolute error was 0.33 eV (29% of the mean size) in rev-vdW-DF2, 0.49 (43%) in r²SCAN+rVV10, 0.33 (29%) in optB88-vdW and 0.29 (25%) in RPBE. In rev-vdW-DF2, all of them were too strong. RPBE's error is mostly that of NH₃ and two alkanes, which it binds too weakly or not at all. In rev-vdW-DF2, 7 differences between them of over 0.2 eV (0.61 on average) were 25% off, and 100% had the right sign. So rev-vdW-DF2 missed our pass mark (0.2 eV and 25%, with differences under 50% off and 85% right in sign). Trends between faces are barely tested. No measured case had a halogen, a precursor or a large ligand, or was on Mo or a compound.", "In all 26 whole reactions that were checked against tabulated enthalpies (of metal halides, carbonyls and RuO₄), all four methods put the way from the gaseous precursor to the film too far uphill, by a mean 1.6 to 1.9 eV a molecule (47% to 57% of the mean size). Their spread doesn't show this error, and how it's shared among the steps is unknown.", "A random 75 early fragments were searched again, about three times as hard and from another seed. In rev-vdW-DF2 that found a state over 0.1 eV lower (3% of a mean formation energy) in 6 of them, by at most 0.8 eV. The larger ones among them had had about 50 to 65 starts on PET-MAD, where later ones have 112."], "first_starts_that_became_something_else_on_PET-MAD": {"Co(CHCHCHCHC)*": 3}, "formation_energy_eV": {"reaction": "Co(solid) + 5 CH4(g) → Co(cyclo[CCHCHCHCH])* + 8 H2(g)", "rev-vdW-DF2": 4.61, "r²SCAN+rVV10": 5.39, "optB88-vdW": 4.65, "RPBE": 6.02, "range": "1.41 eV, 27% of their mean size (0.78 eV without RPBE)", "signs": "agree"}, "in_rev-vdW-DF2": {"bonded": "Co to 4 Co and 6 Si; C to 1 Si (×2)", "bonds_to_the_slab_Å": {"Co1–Si(s)": [2.35, 2.36, 2.4, 2.44, 2.56, 2.68], "Co1–Co(s)": [2.58, 2.68, 2.71, 2.72], "C2–Si(s)": [1.87], "C9–Si(s)": [1.97]}, "own_bonds_Å": {"Co1–C2": 2.22, "Co1–C3": 2.24, "C2–C3": 1.42, "C3–C5": 1.46, "C5–C7": 1.36, "C2–C9": 1.5, "C7–C9": 1.47}, "bader_charge_e": -1.31, "bader_charges_e": {"Co1": -0.01, "C2": -0.78, "C3": -0.1, "C5": -0.03, "C7": -0.04, "C9": -0.54}, "work_function_eV": {"clean": 5.09, "with_it": 4.69}, "d_band_centre_of_the_bonded_atoms_when_clean_eV": -1.32, "largest_move_of_a_slab_atom_Å": 0.33, "poses_and_their_eV_above_it_on_the_structures_mesh": [["Co to 4 Co and 6 Si; C to 1 Si (×2)", 0.0], ["Co to 4 Co and 6 Si; C to 1 Co and 1 Si; C to 1 Co", 0.15], ["Co to 4 Co and 6 Si; C to 1 Co and 1 Si; C to 1 Co; C to 1 Si", 0.33], ["Co to 4 Co and 6 Si; C to 1 Co and 1 Si; C to 1 Si", 0.52]], "structure_Å": "Co1 0.00 0.00 0.05; C2 0.18 -1.65 1.52; C3 -0.14 -0.47 2.24; H4 -1.14 -0.08 2.41; C5 1.01 -0.10 3.05; H6 1.04 0.77 3.71; C7 2.02 -1.00 2.85; H8 3.00 -0.98 3.32; C9 1.60 -1.99 1.85; H10 1.82 -3.05 2.04; Co(s) 0.73 -1.89 -1.75; Co(s) -0.53 1.63 -1.87; Si(s) 1.38 0.34 -1.93; Si(s) -1.20 -0.59 -1.94; Co(s) -2.49 -0.98 -0.12; Co(s) 2.61 0.77 -0.07; Si(s) -0.69 -2.46 0.07; Si(s) -1.97 1.28 -0.04; Si(s) 2.22 -1.50 0.05; Si(s) 0.79 2.22 0.01"}, "run_times": ["a search for a fragment's poses with the learned potential PET-MAD (100 atoms): 1,782 s on 16 vCPUs (Intel Xeon).", "relaxations with a learned potential, and not DFT (100 atoms): 24 s on one shared H100.", "rev-vdW-DF2 relaxation of a slab, 5 runs (90 to 100 atoms): 25 to 519 s each on 16 vCPUs (AMD EPYC, Intel Xeon).", "rev-vdW-DF2 single point on a slab, with a search for lower electronic states, 3 runs (90 to 100 atoms): 59 to 470 s each on 16 vCPUs (AMD EPYC, Intel Xeon).", "r²SCAN+rVV10 single point on a slab, with a search for lower electronic states, 2 runs (90 to 100 atoms): 132 to 541 s each on 16 vCPUs (AMD EPYC, Intel Xeon).", "optB88-vdW single point on a slab, with a search for lower electronic states, 2 runs (90 to 100 atoms): 68 to 154 s each on 16 vCPUs (Intel Xeon).", "RPBE single point on a slab, with a search for lower electronic states, 2 runs (90 to 100 atoms): 38 to 45 s each on 16 vCPUs (AMD EPYC).", "rev-vdW-DF2 force constants of an adsorbate by finite differences in the DFT code, 2 runs (100 atoms): 566 to 652 s each on 16 vCPUs (AMD EPYC)."]}